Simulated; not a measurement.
{"material": "amorphous SiO₂/largely crystalline HfO₂ with an oxide layer of 50% Tb and 50% Tm", "family": "dipole layers between amorphous silica and largely crystalline hafnia", "design": {"dopant": "Tb", "codopant": "Tm", "share": 50}, "added_cations_1e14_per_cm2": {"Tb": 3.63, "Tm": 3.63}, "method": "Learned potentials made this structure. NEP89 quenched the two films, and PET-MAD relaxed them, and then, with every mass set to 25 u, melted the middle of the stack at 5000 K, held it at 3200 K for 4.5 ps, cooled it to 1400 K in 9 ps and then to 100 K, and relaxed it. r²SCAN in our DFT code at 500 eV (PAW, Γ point, dipole correction) then relaxed it for up to 12 steps, towards 0.12 eV/Å. Atoms tagged 0 stayed where the potentials put them, and those tagged 2 moved as one body. The undoped stacks' and crystalline oxides' values were calculated beforehand in our DFT code, with the same PAW files. A threshold shift is the vacuum step of a blank, which is the same stack with a layer of HfO₂, less this stack's. The learned potential is poor for open 4f shells, so it melted Y in place of Tb, and only the DFT relaxation tells the two apart. There Tb is trivalent, with its 4f electrons held in the core, so their levels are left out of the gap. The learned potential is poor for open 4f shells, so it melted Lu in place of Tm, and only the DFT relaxation tells the two apart. There Tm is trivalent, with its 4f electrons held in the core, so their levels are left out of the gap.", "check_against_measurements": "This method missed its check: for six elements, differences between mean shifts were 0.32 V off, where 0.25 was allowed and predicting no change gives 0.44. That supports a large change's direction, and not its size. The other quantities are unchecked. No measured shift was compared for Tb. No measured shift was compared for Tm.", "limits": "There is no silicon channel, gate metal or fixed charge, and the layer was put at the interface by hand. The potentials have no explicit long-range electrostatics. PET-MAD's energies favour large dipoles more than r²SCAN's do, so it probably exaggerates differences between layers. The slab's free faces can set its gap. The melt's height is fixed by an assumed volume for each oxide, which the added thickness mostly repeats.", "note": "This is one small glass. Its step scatters from glass to glass by 0.6 to 1.2 V, depending on the layer, so only the mean of many is a prediction. A state's shares are as our DFT code divides it among the atoms, and another division would give other shares.", "caution": "Some of these results are doubtful; see the notes after them.", "zero_of_the_shifts": "The blank only adds HfO₂ to HfO₂, which should shift nothing, yet its vacuum step lies 0.26 ± 0.05 V from that of the stack with no layer, for an unknown cause. So the zero of these shifts is unsure by about that much, and those from the blank were mostly more negative than the measured ones.", "threshold_shift_of_all_cells_V": {"mean": -0.295, "standard_error": 0.077, "cells": 128, "mean_from_the_stack_with_no_layer": -0.03}, "r2SCAN": {"vacuum_step_hafnia_less_silica_eV": -1.484, "slab_gap_eV": 3.8, "highest_filled_state_shares": {"O": 0.94, "Si": 0.01, "Hf": 0.0, "Tm": 0.04, "Tb": 0.01}, "lowest_empty_state_shares": {"O": 0.41, "Si": 0.0, "Hf": 0.59, "Tm": 0.0, "Tb": 0.0}, "threshold_shift_V": -0.412, "largest_force_left_eV_per_angstrom": 1.096, "dopants": {"Tb": {"effective_coordination_number": 5.56, "oxygen_bond_angstrom": 2.311, "share_of_its_oxygens_on_Si": 0.33, "share_of_its_oxygens_on_Hf": 0.5}, "Tm": {"effective_coordination_number": 5.03, "oxygen_bond_angstrom": 2.204, "share_of_its_oxygens_on_Si": 0.25, "share_of_its_oxygens_on_Hf": 0.56}}, "Si_O_Si_bridges": 44, "oxygens_on_one_Si": 8, "O_O_bonds": 0}, "structure_from_the_learned_potentials": {"cell_angstrom": [10.5, 10.5, 29.0], "elements": "O O O O Si Si O Si Si Si Si O O Si O O O O Si O O O Si O O O Si Si O Si Si Si Si O O O O Si O O O Si O Si O O O O Si O O O O O O Si Si O Si O O O O O Si O O O O Si O O Hf O O O O O O O O O O O O O O Hf O Hf O Hf O O Hf O O O O O Hf Hf O Hf O O O O O Hf O Hf Hf Hf O Hf O Hf O Hf O O O O O O Hf Hf Hf O Hf O O O Hf Hf Hf O O O O Hf Hf O O Tm O O Tm O Tb O Tb O O O O O O Tb Tm Tb Tm O", "tags": "11100110101111110100100100100100010101110111101110000011010011101010010111211112112221122211221212112121222222211222121212121112221211212112111211111111111111111111", "positions_angstrom": [[1.7, 2.921, 10.13], [1.683, 7.861, 12.001], [1.478, 5.791, 16.381], [1.158, 9.436, 7.198], [10.282, 9.322, 8.004], [6.586, 5.638, 12.487], [8.197, 2.8, 16.364], [3.871, 9.848, 6.512], [0.424, 2.697, 13.466], [7.702, 5.45, 6.464], [3.92, 0.2, 9.433], [3.723, 6.889, 10.631], [1.486, 5.454, 11.01], [0.68, 8.599, 13.062], [5.89, 4.171, 13.09], [7.999, 0.059, 10.768], [6.388, 6.367, 6.264], [0.047, 1.021, 10.918], [8.786, 3.986, 8.857], [4.925, 8.612, 6.342], [10.275, 4.513, 9.193], [4.45, 1.598, 8.834], [5.206, 7.167, 7.025], [9.914, 9.276, 12.188], [5.641, 7.363, 8.59], [8.546, 9.056, 5.424], [6.322, 8.557, 13.779], [4.771, 2.083, 7.32], [7.656, 3.997, 5.729], [1.282, 4.452, 9.779], [1.164, 9.407, 5.586], [3.706, 4.853, 7.92], [9.131, 0.048, 5.827], [4.802, 4.958, 9.118], [3.899, 6.18, 6.985], [8.192, 3.583, 10.316], [9.299, 10.493, 7.457], [8.668, 3.754, 11.866], [5.874, 1.463, 11.857], [6.378, 6.879, 13.522], [9.624, 7.906, 7.544], [9.621, 10.174, 10.888], [6.155, 6.089, 11.009], [6.413, 0.004, 11.257], [5.253, 10.094, 10.177], [0.422, 7.996, 5.178], [2.695, 0.525, 10.484], [8.153, 5.205, 12.411], [5.064, 6.402, 9.847], [3.931, 3.467, 7.089], [6.352, 2.299, 7.188], [4.395, 0.877, 6.277], [0.125, 0.099, 5.121], [2.744, 9.601, 5.327], [6.139, 1.821, 14.469], [1.571, 1.595, 11.052], [9.46, 7.758, 5.908], [3.047, 5.817, 13.092], [7.792, 2.586, 6.534], [8.871, 6.288, 5.688], [7.935, 2.623, 12.779], [6.388, 9.324, 12.359], [1.462, 9.761, 13.843], [8.246, 1.367, 5.545], [6.339, 2.503, 13.024], [8.867, 2.793, 7.746], [10.102, 1.573, 14.321], [2.251, 5.004, 8.619], [7.91, 5.144, 8.069], [2.52, 6.498, 11.74], [3.472, 9.816, 8.1], [10.218, 9.373, 9.598], [2.051, 2.389, 18.295], [3.281, 9.496, 20.125], [1.545, 9.502, 23.877], [5.986, 7.793, 17.91], [0.9, 0.589, 18.205], [8.486, 0.789, 18.363], [5.799, 9.6, 19.747], [6.787, 6.004, 23.879], [3.302, 7.568, 18.254], [3.318, 5.977, 20.206], [1.859, 7.751, 22.06], [9.603, 9.507, 23.827], [9.599, 6.011, 23.834], [6.324, 0.351, 17.055], [3.671, 0.995, 18.154], [5.64, 0.754, 23.448], [4.39, 4.261, 21.867], [8.232, 6.007, 22.357], [0.756, 7.793, 18.15], [4.675, 7.667, 19.736], [4.39, 0.754, 21.862], [7.115, 4.256, 22.064], [7.394, 6.068, 18.346], [7.114, 0.755, 22.063], [0.518, 5.925, 19.834], [4.346, 6.014, 23.825], [8.449, 6.173, 20.151], [0.623, 2.394, 19.955], [5.644, 4.255, 23.451], [4.656, 0.816, 19.829], [7.114, 7.756, 22.066], [4.627, 4.254, 19.662], [1.863, 0.754, 22.06], [9.642, 0.755, 21.873], [9.601, 2.505, 23.828], [6.788, 9.506, 23.879], [1.86, 4.258, 22.054], [2.978, 9.503, 22.343], [4.346, 9.506, 23.817], [9.963, 0.673, 19.781], [1.995, 9.364, 18.489], [0.397, 0.753, 23.454], [9.641, 4.258, 21.874], [5.639, 7.755, 23.452], [0.531, 9.444, 20.069], [0.398, 4.254, 23.455], [8.537, 7.89, 18.12], [0.395, 7.752, 23.458], [7.6, 8.972, 14.692], [1.544, 6.0, 23.878], [8.483, 9.474, 20.181], [1.544, 2.507, 23.871], [3.237, 4.236, 18.244], [3.325, 2.505, 20.213], [7.526, 2.638, 18.332], [2.98, 6.005, 22.346], [8.23, 9.506, 22.356], [4.347, 2.506, 23.816], [10.05, 4.112, 19.847], [6.788, 2.505, 23.875], [5.856, 2.42, 19.555], [8.678, 4.34, 18.393], [8.232, 2.505, 22.354], [9.88, 7.76, 19.743], [2.979, 2.507, 22.342], [5.819, 5.976, 19.766], [8.551, 2.553, 20.198], [9.642, 7.752, 21.873], [0.673, 3.994, 18.028], [1.908, 5.914, 18.311], [7.269, 9.554, 18.388], [4.389, 7.754, 21.864], [4.228, 3.243, 15.51], [0.973, 0.245, 15.582], [6.152, 4.315, 17.846], [8.259, 5.852, 16.344], [5.892, 4.374, 15.678], [0.739, 3.858, 14.565], [4.294, 7.93, 16.258], [2.115, 1.949, 16.32], [9.214, 7.862, 15.71], [2.724, 9.604, 16.554], [10.197, 3.501, 12.22], [9.601, 9.951, 16.171], [1.718, 2.038, 12.647], [0.008, 7.564, 14.11], [5.02, 9.044, 14.596], [8.124, 0.794, 15.325], [9.893, 4.331, 16.288], [4.275, 1.096, 15.962], [2.744, 4.805, 14.915], [4.524, 5.908, 15.722]]}, "structure_after_r2SCAN": {"cell_angstrom": [10.5, 10.5, 29.0], "elements": "O O O O Si Si O Si Si Si Si O O Si O O O O Si O O O Si O O O Si Si O Si Si Si Si O O O O Si O O O Si O Si O O O O Si O O O O O O Si Si O Si O O O O O Si O O O O Si O O Hf O O O O O O O O O O O O O O Hf O Hf O Hf O O Hf O O O O O Hf Hf O Hf O O O O O Hf O Hf Hf Hf O Hf O Hf O Hf O O O O O O Hf Hf Hf O Hf O O O Hf Hf Hf O O O O Hf Hf O O Tm O O Tm O Tb O Tb O O O O O O Tb Tm Tb Tm O", "tags": "11100110101111110100100100100100010101110111101110000011010011101010010111211112112221122211221212112121222222211222121212121112221211212112111211111111111111111111", "positions_angstrom": [[1.709, 2.801, 9.943], [1.738, 7.774, 11.794], [2.115, 5.903, 15.982], [1.158, 9.436, 7.198], [10.282, 9.322, 8.004], [6.695, 5.593, 12.34], [8.198, 2.748, 15.916], [3.871, 9.848, 6.512], [0.628, 2.822, 13.256], [7.702, 5.45, 6.464], [3.99, 0.165, 9.392], [3.866, 6.782, 10.704], [1.709, 5.224, 11.102], [0.822, 8.551, 12.9], [5.998, 4.069, 12.833], [8.128, -0.002, 10.656], [6.388, 6.367, 6.264], [0.164, 0.932, 10.965], [8.786, 3.986, 8.857], [4.925, 8.612, 6.342], [10.274, 4.511, 9.274], [4.45, 1.598, 8.834], [5.206, 7.167, 7.025], [9.942, 9.165, 12.156], [5.641, 7.363, 8.59], [8.546, 9.056, 5.424], [6.326, 8.554, 13.567], [4.771, 2.083, 7.32], [7.656, 3.997, 5.729], [1.325, 4.382, 9.776], [1.164, 9.407, 5.586], [3.706, 4.853, 7.92], [9.131, 0.048, 5.827], [4.831, 4.924, 9.085], [3.899, 6.18, 6.985], [8.146, 3.549, 10.281], [9.299, 10.493, 7.457], [8.735, 3.713, 11.785], [6.027, 1.48, 11.446], [6.447, 6.877, 13.306], [9.624, 7.906, 7.544], [9.722, 10.106, 10.862], [6.355, 6.004, 10.838], [6.523, -0.055, 11.025], [5.374, 10.005, 9.962], [0.422, 7.996, 5.178], [2.809, 0.452, 10.492], [8.272, 5.153, 12.409], [5.147, 6.352, 9.809], [3.931, 3.467, 7.089], [6.352, 2.299, 7.188], [4.395, 0.877, 6.277], [0.125, 0.099, 5.121], [2.744, 9.601, 5.327], [6.226, 1.435, 13.992], [1.682, 1.54, 10.965], [9.46, 7.758, 5.908], [3.144, 5.973, 13.246], [7.792, 2.586, 6.534], [8.871, 6.288, 5.688], [8.053, 2.543, 12.695], [6.426, 9.303, 12.145], [1.618, 9.785, 13.539], [8.246, 1.367, 5.545], [6.419, 2.39, 12.724], [8.867, 2.793, 7.746], [10.278, 1.768, 14.161], [2.251, 5.004, 8.619], [7.91, 5.144, 8.069], [2.637, 6.413, 11.765], [3.472, 9.816, 8.1], [10.329, 9.326, 9.589], [2.384, 2.419, 17.839], [3.671, 9.439, 19.671], [1.951, 9.454, 23.39], [6.517, 7.733, 17.623], [1.178, 0.595, 17.675], [8.882, 0.753, 17.898], [6.182, 9.571, 19.32], [7.194, 5.956, 23.392], [3.756, 7.641, 17.649], [3.673, 5.965, 19.674], [2.266, 7.704, 21.573], [10.009, 9.459, 23.34], [10.005, 5.964, 23.347], [6.608, 0.5, 16.871], [3.853, 0.828, 17.737], [6.046, 0.707, 22.961], [4.796, 4.214, 21.38], [8.638, 5.96, 21.87], [1.208, 7.745, 17.75], [5.067, 7.676, 19.182], [4.796, 0.707, 21.375], [7.522, 4.209, 21.577], [7.685, 6.019, 18.005], [7.521, 0.708, 21.576], [0.894, 5.9, 19.432], [4.752, 5.966, 23.338], [8.864, 6.052, 19.684], [0.966, 2.412, 19.437], [6.05, 4.208, 22.964], [4.998, 0.741, 19.334], [7.52, 7.708, 21.579], [4.99, 4.215, 19.188], [2.269, 0.707, 21.572], [10.048, 0.708, 21.386], [10.008, 2.458, 23.341], [7.195, 9.458, 23.392], [2.266, 4.21, 21.567], [3.384, 9.456, 21.856], [4.753, 9.459, 23.33], [10.333, 0.677, 19.293], [2.384, 9.395, 18.042], [0.803, 0.706, 22.967], [10.047, 4.21, 21.387], [6.046, 7.707, 22.965], [0.914, 9.451, 19.576], [0.804, 4.207, 22.968], [9.006, 7.777, 17.647], [0.801, 7.705, 22.971], [7.615, 8.991, 14.425], [1.95, 5.953, 23.391], [8.864, 9.409, 19.692], [1.951, 2.46, 23.384], [3.573, 4.182, 17.762], [3.675, 2.457, 19.722], [7.753, 2.474, 17.954], [3.386, 5.958, 21.859], [8.636, 9.458, 21.869], [4.753, 2.459, 23.329], [10.368, 4.133, 19.343], [7.195, 2.458, 23.388], [6.178, 2.366, 19.22], [8.965, 4.18, 17.906], [8.638, 2.458, 21.867], [10.308, 7.721, 19.267], [3.385, 2.459, 21.854], [6.16, 5.951, 19.408], [8.905, 2.476, 19.744], [10.048, 7.705, 21.386], [0.987, 4.095, 17.518], [2.308, 5.918, 17.923], [7.665, 9.486, 17.971], [4.795, 7.706, 21.377], [4.791, 2.971, 15.303], [1.143, 0.333, 15.309], [6.433, 4.27, 17.586], [8.351, 5.699, 15.899], [6.288, 4.402, 15.408], [0.88, 4.046, 14.267], [3.453, 7.548, 15.171], [2.38, 2.111, 15.84], [9.223, 7.796, 15.308], [2.813, 9.635, 16.052], [10.287, 3.461, 11.994], [9.751, 9.898, 15.717], [1.918, 2.136, 12.502], [0.376, 7.477, 14.033], [5.048, 9.096, 14.371], [8.31, 0.769, 14.85], [9.9, 4.134, 15.906], [4.62, 0.783, 15.57], [3.07, 4.309, 14.878], [4.78, 5.73, 15.345]]}, "notes_on_the_results": {"known_limit": "Where our DFT code holds a lanthanide's 4f shell in the core, it uses pslibrary's PAW files with an added f projector. That projector was set by agreement with VASP, so a repeat in VASP isn't wholly independent. "}, "run_times": ["melt and quench of 2 cells with the learned potential PET-MAD, 64 runs (164 atoms): 1,967 to 5,433 s each on 4 vCPUs (AMD EPYC, Intel Xeon).", "r²SCAN relaxation in our DFT code, 128 runs (164 atoms): 155 to 978 s each on 16 vCPUs (AMD EPYC, Intel Xeon).", "HSE06 single point in our DFT code, 4 runs (164 atoms): 608 to 1,750 s each on 16 vCPUs (AMD EPYC, Intel Xeon)."]}